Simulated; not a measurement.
{"formula": "C17H13ClFNO3", "space_group": "P-1", "property": "electric field gradients and quadrupole couplings", "method": {"name": "r²SCAN+rVV10", "program": "dft", "known_error": "In our tests on 74 crystals, 83 quadrupole couplings of various elements lay typically 10% from the measured ones, and within 25% four times in five, though small ones can be far off."}, "notes": ["The gradients are for atoms at rest. Vzz is the tensor's principal value of largest size. A coupling is the size of eQVzz/h, for the isotope's tabulated quadrupole moment Q (Stone, IAEA, INDC(NDS)-0833, 2021). A site's number counts its element's sites in the structure's order.", "Our tests had no ²H, and no ¹⁴N in a molecule. Where water or a CH₃, NH₃ or NH₄ group turns, a measured coupling is an average, and can be far smaller."], "caution": "Some of these results are doubtful; see the notes after them.", "structure": {"cell": {"a": 9.053, "b": 9.253, "c": 10.009, "alpha": 99.59, "beta": 101.59, "gamma": 112.79}, "sites": [["C", "2i", 0.0183, 0.3365, 0.3836], ["C", "2i", 0.0391, 0.4335, 0.2907], ["C", "2i", 0.1361, 0.3937, 0.5148], ["C", "2i", 0.1305, 0.2295, 0.9258], ["C", "2i", 0.1758, 0.5869, 0.3278], ["C", "2i", 0.1988, 0.1133, 0.8667], ["C", "2i", 0.2703, 0.0467, 0.4431], ["C", "2i", 0.2746, 0.5441, 0.5537], ["C", "2i", 0.2712, 0.3927, 0.0198], ["C", "2i", 0.293, 0.6405, 0.4596], ["C", "2i", 0.2937, 0.9499, 0.3642], ["C", "2i", 0.2984, 0.0724, 0.9853], ["C", "2i", 0.3196, 0.8323, 0.2672], ["C", "2i", 0.3947, 0.3629, 0.1186], ["C", "2i", 0.4055, 0.2208, 0.1036], ["C", "2i", 0.4602, 0.7634, 0.7744], ["C", "2i", 0.4798, 0.5205, 0.7474], ["H", "2i", 0.0513, 0.1739, 0.9901], ["H", "2i", 0.0918, 0.7783, 0.6428], ["H", "2i", 0.0518, 0.2499, 0.8403], ["H", "2i", 0.0955, 0.0015, 0.795], ["H", "2i", 0.2228, 0.466, 0.0781], ["H", "2i", 0.2127, 0.9819, 0.0259], ["H", "2i", 0.2553, 0.135, 0.5157], ["H", "2i", 0.2802, 0.1694, 0.8042], ["H", "2i", 0.3203, 0.8635, 0.167], ["H", "2i", 0.3336, 0.4666, 0.9549], ["H", "2i", 0.401, 0.7573, 0.4917], ["H", "2i", 0.3731, 0.0162, 0.9457], ["H", "2i", 0.44, 0.831, 0.3102], ["O", "2i", 0.1855, 0.6716, 0.2294], ["O", "2i", 0.4119, 0.8644, 0.7511], ["O", "2i", 0.4549, 0.3821, 0.6956], ["N", "2i", 0.3941, 0.6032, 0.6874], ["Cl", "2i", 0.1065, 0.6315, 0.8737], ["F", "2i", 0.1122, 0.304, 0.6081]], "relaxed_in": "r²SCAN+rVV10", "starting_structure": "a measured one from the Crystallography Open Database"}, "values": {"sites": {"C1": {"Vzz_1e21_V_per_m2": 1.93, "asymmetry": 0.3}, "C2": {"Vzz_1e21_V_per_m2": 3.17, "asymmetry": 0.74}, "C3": {"Vzz_1e21_V_per_m2": 4.17, "asymmetry": 0.75}, "C4": {"Vzz_1e21_V_per_m2": -0.89, "asymmetry": 0.75}, "C5": {"Vzz_1e21_V_per_m2": -2.77, "asymmetry": 0.47}, "C6": {"Vzz_1e21_V_per_m2": 0.75, "asymmetry": 0.9}, "C7": {"Vzz_1e21_V_per_m2": -2.62, "asymmetry": 0.4}, "C8": {"Vzz_1e21_V_per_m2": -2.24, "asymmetry": 0.81}, "C9": {"Vzz_1e21_V_per_m2": 0.86, "asymmetry": 0.83}, "C10": {"Vzz_1e21_V_per_m2": 1.87, "asymmetry": 0.36}, "C11": {"Vzz_1e21_V_per_m2": -2.35, "asymmetry": 0.22}, "C12": {"Vzz_1e21_V_per_m2": 0.82, "asymmetry": 0.7}, "C13": {"Vzz_1e21_V_per_m2": 4.23, "asymmetry": 0.54}, "C14": {"Vzz_1e21_V_per_m2": 2.93, "asymmetry": 0.72}, "C15": {"Vzz_1e21_V_per_m2": 2.91, "asymmetry": 0.7}, "C16": {"Vzz_1e21_V_per_m2": 3.47, "asymmetry": 0.83}, "C17": {"Vzz_1e21_V_per_m2": 3.4, "asymmetry": 0.82}, "H1": {"Vzz_1e21_V_per_m2": 2.73, "asymmetry": 0.02, "isotope": "2H", "quadrupole_coupling_size_MHz": 0.188, "highest_NQR_line_MHz": 0.142}, "H2": {"Vzz_1e21_V_per_m2": 2.84, "asymmetry": 0.07, "isotope": "2H", "quadrupole_coupling_size_MHz": 0.196, "highest_NQR_line_MHz": 0.151}, "H3": {"Vzz_1e21_V_per_m2": 2.75, "asymmetry": 0.02, "isotope": "2H", "quadrupole_coupling_size_MHz": 0.19, "highest_NQR_line_MHz": 0.144}, "H4": {"Vzz_1e21_V_per_m2": 2.78, "asymmetry": 0.02, "isotope": "2H", "quadrupole_coupling_size_MHz": 0.192, "highest_NQR_line_MHz": 0.145}, "H5": {"Vzz_1e21_V_per_m2": 2.71, "asymmetry": 0.02, "isotope": "2H", "quadrupole_coupling_size_MHz": 0.188, "highest_NQR_line_MHz": 0.141}, "H6": {"Vzz_1e21_V_per_m2": 2.71, "asymmetry": 0.03, "isotope": "2H", "quadrupole_coupling_size_MHz": 0.187, "highest_NQR_line_MHz": 0.142}, "H7": {"Vzz_1e21_V_per_m2": 3.11, "asymmetry": 0.01, "isotope": "2H", "quadrupole_coupling_size_MHz": 0.215, "highest_NQR_line_MHz": 0.162}, "H8": {"Vzz_1e21_V_per_m2": 2.69, "asymmetry": 0.02, "isotope": "2H", "quadrupole_coupling_size_MHz": 0.186, "highest_NQR_line_MHz": 0.14}, "H9": {"Vzz_1e21_V_per_m2": 2.73, "asymmetry": 0.07, "isotope": "2H", "quadrupole_coupling_size_MHz": 0.189, "highest_NQR_line_MHz": 0.145}, "H10": {"Vzz_1e21_V_per_m2": 2.74, "asymmetry": 0.02, "isotope": "2H", "quadrupole_coupling_size_MHz": 0.189, "highest_NQR_line_MHz": 0.143}, "H11": {"Vzz_1e21_V_per_m2": 2.84, "asymmetry": 0.12, "isotope": "2H", "quadrupole_coupling_size_MHz": 0.196, "highest_NQR_line_MHz": 0.153}, "H12": {"Vzz_1e21_V_per_m2": 2.68, "asymmetry": 0.02, "isotope": "2H", "quadrupole_coupling_size_MHz": 0.185, "highest_NQR_line_MHz": 0.14}, "H13": {"Vzz_1e21_V_per_m2": 2.61, "asymmetry": 0.05, "isotope": "2H", "quadrupole_coupling_size_MHz": 0.18, "highest_NQR_line_MHz": 0.137}, "O1": {"Vzz_1e21_V_per_m2": 18.0, "asymmetry": 0.72, "isotope": "17O", "quadrupole_coupling_size_MHz": 11.1, "highest_NQR_line_MHz": 3.08}, "O2": {"Vzz_1e21_V_per_m2": -16.0, "asymmetry": 0.14, "isotope": "17O", "quadrupole_coupling_size_MHz": 9.92, "highest_NQR_line_MHz": 2.96}, "O3": {"Vzz_1e21_V_per_m2": -16.1, "asymmetry": 0.13, "isotope": "17O", "quadrupole_coupling_size_MHz": 9.96, "highest_NQR_line_MHz": 2.98}, "N": {"Vzz_1e21_V_per_m2": -8.12, "asymmetry": 0.25, "isotope": "14N", "quadrupole_coupling_size_MHz": 4.02, "highest_NQR_line_MHz": 3.26}, "Cl": {"Vzz_1e21_V_per_m2": 36.2, "asymmetry": 0.17, "Vzz_axis": "towards a neighbouring C", "isotope": "35Cl", "quadrupole_coupling_size_MHz": 71.5, "highest_NQR_line_MHz": 35.9}, "F": {"Vzz_1e21_V_per_m2": 28.1, "asymmetry": 0.15}}}, "ground_state": {"method": "r²SCAN+rVV10", "program": "dft", "energy_above_hull_meV_per_atom": 336, "magnetic_order": "none"}, "notes_on_the_results": {"notes": ["By Löwdin's projections, Cl's p orbital along the axis of Vzz holds 1.27 electrons, and the two across it 1.93 each on average. These counts move charge from anions to cations, so they compare only between sites with like neighbours, and to about 0.03 electron. In our tests such counts followed large changes of a gradient, but not always those of about 10%.", "Where the asymmetry is near 1, Vzz's sign and axis say little.", "The remaining notes are on the crystal's structure and ground state.", "Its volume ends 7% smaller than in the measured structure from which it began. The calculation leaves out thermal and zero-point expansion.", "In our tests on crystals of molecules, so narrow a gap in r²SCAN+rVV10 was typically 25 to 40% narrower than HSE06's, which may itself be too narrow."]}, "run_times": {"this_property": ["r²SCAN+rVV10 single point with electric field gradients (72 atoms, 60 k-points): 27 s on 16 vCPUs (AMD EPYC).", "r²SCAN+rVV10 single point (72 atoms, 60 k-points): 91 s on 16 vCPUs (Intel Xeon).", "Together these used 31 vCPU-minutes."]}}